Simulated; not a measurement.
{"formula": "Tl3Sr2PaTe6", "space_group": "C2/m", "property": "electric field gradients and quadrupole couplings", "method": {"name": "r²SCAN+rVV10", "program": "dft", "known_error": "In our tests on 74 crystals, 83 quadrupole couplings of various elements lay typically 10% from the measured ones, and within 25% four times in five, though small ones can be far off."}, "notes": ["The gradients are for atoms at rest. Vzz is the tensor's principal value of largest size. A coupling is the size of eQVzz/h, for the isotope's tabulated quadrupole moment Q (Stone, IAEA, INDC(NDS)-0833, 2021). A site's number counts its element's sites in the structure's order. The gradients are calculated with harder PAW data than usual, which can change the gradients at elements other than Pa by about a tenth.", "Spin–orbit coupling is left out, which can move the gradients at and beside Tl, Pa and Te. In our tests it moved some heavy elements' by next to nothing, and Bi's in Bi₂Se₃ by over half.", "The remaining notes are on the crystal's structure and ground state.", "Few compounds of Pa have been made, so a missing competing phase is likelier than usual.", "Without spin–orbit coupling, a narrow gap in r²SCAN+rVV10 of a compound of Sb, Te, Hg or Tl can be too wide as well as too narrow.", "With spin–orbit coupling a gap in r²SCAN+rVV10 is usually too narrow, so it needn't be nearer the real one than the gap without."], "caution": "Some of these results are doubtful; see the notes after them.", "structure": {"cell": {"a": 8.018, "b": 13.79, "c": 8.397, "beta": 108.25}, "sites": [["Tl", "2a", 0, 0, 0], ["Tl", "4g", 0, 0.3286, 0], ["Sr", "4h", 0, 0.1652, 0.5], ["Pa", "2d", 0, 0.5, 0.5], ["Te", "4i", 0.2724, 0, 0.7301], ["Te", "8j", 0.2264, 0.3472, 0.7214]], "relaxed_in": "r²SCAN+rVV10", "starting_structure": "a calculated one from the Alexandria database"}, "values": {"sites": {"Tl1": {"Vzz_1e21_V_per_m2": 11.6, "asymmetry": 0.17}, "Tl2": {"Vzz_1e21_V_per_m2": -4.9, "asymmetry": 0.1}, "Sr": {"Vzz_1e21_V_per_m2": 1.0, "asymmetry": 0.69, "isotope": "87Sr", "quadrupole_coupling_size_MHz": 7.4, "highest_NQR_line_MHz": 1.18}, "Pa": {"Vzz_1e21_V_per_m2": -5.56, "asymmetry": 0.85, "Vzz_axis": "at 48° to its shortest bond (to Te)"}, "Te1": {"Vzz_1e21_V_per_m2": 3.86, "asymmetry": 0.76}, "Te2": {"Vzz_1e21_V_per_m2": -3.88, "asymmetry": 0.93}}}, "ground_state": {"method": "r²SCAN+rVV10", "program": "dft", "energy_above_hull_meV_per_atom": 0, "magnetic_order": "none"}, "notes_on_the_results": {"notes": ["Where the asymmetry is near 1, Vzz's sign and axis say little."]}, "run_times": {"this_property": ["r²SCAN+rVV10 single point with electric field gradients (12 atoms, 100 k-points, 800 eV cutoff): 69 s on 16 vCPUs (Intel Xeon)."]}}